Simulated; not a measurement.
{"formula": "Ag2AlBS4", "space_group": "I-4", "property": "point defect", "of": {"defect": "Ag vacancy", "site": ["Ag", "2c", 0, 0.5, 0.25]}, "method": {"name": "HSE06 supercell at one k-point, with the atoms held where r²SCAN left them after a search in PBEsol, and corrected for its size", "program": "VASP 6.6.1, with our DFT code for the band gap and the permittivities, and pydefect 0.10.1 for the correction"}, "notes": ["The remaining notes are on the crystal's structure and ground state.", "r²SCAN puts Cu's and Ag's filled d levels too high, so such a compound's gap is typically 0.6 to 1.1 eV too narrow, and can close."], "caution": "Some of these results are doubtful; see the notes after them.", "structure": {"cell": {"a": 5.59, "c": 9.546}, "sites": [["Ag", "2a", 0, 0, 0], ["Ag", "2c", 0, 0.5, 0.25], ["Al", "2b", 0, 0, 0.5], ["B", "2d", 0, 0.5, 0.75], ["S", "8g", 0.1821, 0.2784, 0.6353]], "relaxed_in": "r²SCAN", "starting_structure": "a calculated one from the Alexandria database"}, "values": {"host_band_gap_eV": 3.23, "stable_charges": [0, -1], "transition_levels": [{"charges": "0/-1", "above_valence_band_eV": 0.18, "below_conduction_band_eV": 3.05, "kind": "shallow acceptor"}]}, "ground_state": {"method": "r²SCAN", "program": "our DFT code", "energy_above_hull_meV_per_atom": 28, "magnetic_order": "none"}, "notes_on_the_results": {"notes": ["Charges from +1 to −1 were calculated, in a supercell of 48 atoms whose images lie 10.0 Å apart. There, at one mean-value k-point, away from Γ, VASP relaxed seven defect structures with PBEsol, and then, with r²SCAN, the best at each charge that the defect held. A relaxation stops, often at its first step in the second functional, once it is predicted to gain under 4 meV more in the first or 8 meV in the second, and that gain is counted. One that runs out of steps may have up to 50 meV left. The size correction (after Kumagai and Oba) uses a static permittivity of 8.0 to 8.7 by axis. Of two sites it is on the one that is lowest at a charge of −1, by 0.14 eV in PBEsol. Its other charges were started only there, and on another site its levels may differ.", "VASP then ran HSE06 on two of the defect's structures and on the perfect cell, with the atoms held. Those are the states that were stable in r²SCAN or might become so, and the hybrid hasn't tested any other charge. The valence-band top is the perfect cell's highest level, moved by r²SCAN's step from its k-point to the true top, and the gap of 3.2 eV is HSE06's by our DFT code.", "As the Fermi level rises through the gap, the defect's charge goes from 0 to −1. (0/−1) is shallow: no deeper state of its hole was found, and a hydrogen-like model with a calculated band mass of 0.96 free-electron masses binds it by roughly 0.18 eV. No positive state was found to be stable in the gap.", "Counting from the valence-band top, the study from r²SCAN's energies, in the same gap, has (0/−1) shallow, about 0.18 eV from the valence-band top by a hydrogen-like model.", "At a charge of −1, its 4 nearest S (at first 2.60 Å away) move about 0.1 Å inwards.", "In HSE06 some of the charge is in a band at a charge of 0, so that state is left out.", "These further numbers aren't settled. A state at a charge of 0 isn't counted, since some of the charge is in a band. If it is counted, then by HSE06's own states, at 0 and −1, (0/−1) lies 0.26 eV above the valence-band top. The energy of so spread a hole depends on the cell. At its one k-point, the perfect crystal's highest filled level lies 0.06 eV below the valence-band top, and the hole gains up to 0.15 eV by exchange with itself.", "A shallow level's depth isn't the hybrid's own, since the model takes its mass and permittivity from the study in r²SCAN. HSE06 often makes so wide a gap too narrow, by a few tenths of an eV or, in the widest, by over 2 eV, so levels may lie further from one edge or both than is given, and one just inside the true gap may be missed."], "on_the_method": {"known_error": "This sort of defect wasn't checked systematically, but donors' levels deeper than 0.1 eV were 0.3 eV from measured ones on average, and anion vacancies' 0.5 eV."}}, "run_times": {"this_property": ["Our DFT code, r²SCAN single point (8 atoms, 4×4×4 k-mesh): 12 s on 4 vCPUs (AMD EPYC 7R43).", "Our DFT code, HSE06 single point with band energies (8 atoms, 4×4×4 k-mesh, bands at 1 k-point): 19 s on 16 vCPUs (Intel Xeon).", "Our DFT code, r²SCAN single point with band energies (8 atoms, 128 k-points, bands at 4 k-points): 8 s on 4 vCPUs (Intel Xeon Platinum 8488C).", "Our DFT code, r²SCAN DFPT Γ-point phonons, permittivity and Born charges with their ground state (8 atoms, 5×5×5 k-mesh, further k-points of its own for the field's response): 19 s on 16 vCPUs (AMD EPYC).", "pydefect, finite-size charge corrections, 7 runs: 2 to 3 s each on 4 vCPUs (AMD EPYC), summing to 17 s.", "Its runs, timed or not, include those on the perfect crystal, and the semilocal search for the defect's structures."]}}